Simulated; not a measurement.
{"step": "Cu(P(CH3)3)(acac)* → Cu(CH3C(O)CHC(CH2)O)(P(CH3)3)* + H*", "covered_by": "CH3CH(CH2)CH3*, 5 in the cell, or 2.7 a nm²", "abbreviations": {"CH3CH(CH2)CH3": "isobutyl, C4H9", "acac": "acetylacetonate, C5H7O2"}, "face": "θ-CuAl₂(001)", "about": "Part of a network of reactions for the thermal atomic layer deposition of CuAl2 on itself. The slab was cut from the crystal at rev-vdW-DF2's lattice (a = 6.044, c = 4.870 Å), and is 7.1 Å thick, with its lowest 55% of atoms held and Al outermost. In rev-vdW-DF2 it had the lowest surface energy of 29 endings of 9 low-index faces that aren't polar, each in its smallest cell, at chemical potentials midway between those of the film's equilibria with its two neighbouring solids. In rev-vdW-DF2's tests of this slab with Cl, CO and an adatom, a finer k-mesh than the energies' moved an energy of adsorption by up to 0.07 eV (5.8%), a wider cell (where the site was the same) by 0.02 eV (1.8%), and more held layers by 0.10 eV (8.0%), where the percentages are of those energies' mean size. The film is taken to be this form of the crystal, though it may grow in another, or be amorphous.", "method": "Plane-wave PAW DFT in our DFT code. rev-vdW-DF2 made the structures and vibrations, from starts that learned potentials proposed, and r²SCAN+rVV10, optB88-vdW and RPBE are single points on those structures. optB88-vdW is close kin to rev-vdW-DF2, so their agreement shows little. RPBE has no dispersion, so it binds large fragments too weakly, to the slab and to each other. A star marks what is adsorbed. Energies are electronic, with no zero-point energy unless they say so. PET-MAD ran with D3 dispersion. The slab is Al80Cu30, with its lowest 60 atoms held, in a cell of 1.83 nm² by 25 Å, with a dipole correction. Its k-mesh is 2×2 shifted for structures and 3×3 for energies, which are extrapolated from a Gaussian smearing of 0.2 eV. Each energy had a search for lower electronic states. rev-vdW-DF2's also tested for a magnet, and the other methods have spin only where it found one. In a bond or a structure the slab's atoms are marked (s) and the layer's (l), and z is from the slab's highest atom under the layer alone. Atoms count as bonded within 1.22 times the sum of their covalent radii plus 0.1 Å, and hollows of different stacking aren't told apart. Wavenumbers are with the slab held still, so by the reduced mass the stretch of a bond to one of its atoms is too low, by up to about half where that atom is much the lighter. The layer is held still too, so the stretch of a heavy atom's bond to one of its light atoms can be several times too low. The layer's copies are spectators, and whatever the equation names is added to them. Every structure has that same count, which stay whole on the slab but are arranged anew, and its energy is taken against the layer alone, as its own search arranged it, which needn't be the lowest way. What is added can squeeze the spectators into the rest of a small cell, which can cost more than on a wide face at this coverage. Only a metal atom that is added, bare or in a complex, may bond to spectators, and not if one of its ligands is their like. Any other bond to one counts as another species, and so as another step. Whether such a layer would form, or last at a process's temperature, isn't tested here. Each reactant and product is at its lowest found, in a cell of its own with the whole layer. But Cu(P(CH3)3)(acac)* was sought by landing the free molecule, so a lower form may lie behind a barrier. A path may pass through such a form, and the values still count from the given one.", "the_layer_alone_in_rev-vdW-DF2": {"copies_by_their_bonds": {"C to 1 Al": 5}}, "search": "The learned potential PET-MAD began 18 scans and 40 guesses with the bonds half made, tried tops in 112 further arrangements of the spectators, and refined the lowest. A further search put DFT's top on the clean face among the spectators. Another search began from a low pose of Cu(P(CH3)3)(acac)* that DFT had relaxed, and DFT also tried pulling that apart. DFT tried only the lowest few paths, and a lower one may exist. Moves between sites, of the spectators too, are taken to be faster than the step.", "known_errors": ["Against 15 barriers of small molecules on Ru, Rh, Ir and NiAl, derived from measurements (three are those of functionals that match molecular beams, one of them RPBE), the mean absolute error was 0.41 eV (46% of the mean size) in rev-vdW-DF2, 0.50 (55%) in r²SCAN+rVV10, 0.35 (39%) in optB88-vdW and 0.16 (18%) in RPBE. On average rev-vdW-DF2 put the 7 from the gas 0.56 eV (77%) too low, the 5 splittings on the surface 0.29 eV (31%) too low and the 3 recombinations 0.28 eV (22%) too high. In rev-vdW-DF2, 29 differences between them of over 0.2 eV (0.87 on average) were 58% off, and 86% had the right sign. So rev-vdW-DF2 missed our pass mark (0.2 eV and 25%, with differences under 50% off and 85% right in sign). RPBE met it. Trends between faces are barely tested. No measured case had a halogen, a precursor or a large ligand, or was on Mo or a silicide.", "In all 26 whole reactions that were checked against tabulated enthalpies (of metal halides, carbonyls and RuO₄), all four methods put the way from the gaseous precursor to the film too far uphill, by a mean 1.6 to 1.9 eV a molecule (47% to 57% of the mean size). Their spread doesn't show this error, and how it's shared among the steps is unknown.", "That check is of clean faces. Among spectators only two values were checked, water's binding among O on Ru and CO's barrier to burning among O on Rh (with 0.44 of a layer, against the measured 0.5), and the mean absolute error was 0.18 eV (20% of the mean size) in rev-vdW-DF2, 0.33 (37%) in r²SCAN+rVV10, 0.18 (21%) in optB88-vdW and 0.27 (30%) in RPBE. These are too few for a pass.", "A lower arrangement may exist. A fragment that is no step's reactant has seldom had such a start.", "Of 161 random states and tops on covered faces, a search twice as long from another seed found one lower by over 0.1 eV for 29 (18%), by 1.12 eV at most, and only a higher one for 25. It found one for 1 of the 2 that had none.", "In 14 random cases with no spin in the narrower cells, VASP's r²SCAN+rVV10 gave the saddles' heights over their two ends within 0.008 eV of this program's on average (1.0% of their mean size), and 0.04 eV at worst."], "outcome": "The top is a saddle that was converged on DFT's forces, with a negative curvature along its mode. DFT relaxations from its two sides gave the structures before and after it. Those could stop at 0.05 eV/Å, so either may be a shelf and no true minimum.", "top_above_the_reactants_eV": {"covered": {"rev-vdW-DF2": 1.77, "r²SCAN+rVV10": 1.85, "optB88-vdW": 1.82, "RPBE": 1.82, "range": "0.08 eV, 4% of their mean size (0.08 eV without RPBE)"}, "clean": {"r²SCAN+rVV10": 1.81, "optB88-vdW": 1.79, "RPBE": 1.77}}, "top_above_the_free_molecule_eV": {"covered": {"rev-vdW-DF2": -1.88, "r²SCAN+rVV10": -2.34, "optB88-vdW": -2.31, "RPBE": 1.68, "range": "4.02 eV, 196% of their mean size (0.46 eV without RPBE)", "signs": "differ, but only by RPBE's"}, "clean": {"r²SCAN+rVV10": -2.16, "optB88-vdW": -2.19, "RPBE": 0.01}}, "rise_of_the_top_from_the_clean_face_eV": {"r²SCAN+rVV10": -0.18, "optB88-vdW": -0.12, "RPBE": 1.67, "signs": "differ"}, "entrance": "PET-MAD pressed the molecule through the layer onto the slab and lifted it off in several ways, and DFT relaxed only the highest point of the lowest one or two, with the height of its centre held and springs that keep its bonds from stretching far, which can raise it. A point whose layer then moved by over 0.8 Å is passed over, so the easiest way in may be lower. It lay 6.3 Å from the slab, and at -0.31 eV against the free molecule in rev-vdW-DF2. So no clear barrier over the gas was seen, but the potential may hide one further in. The layer moved by up to 0.6 Å in that relaxation, so a point further in may lie higher.", "rates": {"about": "By transition-state theory, at kT/h over the highest in free energy of the top and the two sides, with no tunnelling, diffusion or count of equivalent paths. Where two fragments meet, a constant is per site, and is to be multiplied by both coverages. The adsorbate's atoms vibrate harmonically on a rigid slab, with imaginary modes and those under 50 cm⁻¹ raised to that, which understates the entropy of what is loosely bound. They leave out the layer's own vibrations and the entropy of its arrangements. The products apart have no energy here, so no rise to them is counted.", "°C": [200, 300, 400], "forward": {"rev-vdW-DF2_zero_point_change_to_the_top_eV": -0.21, "rev-vdW-DF2_prefactor_over_the_top_at_300_°C_per_s": "6.7e+12", "log10_rate_constant_per_s": {"rev-vdW-DF2": [-3.8, -0.9, 1.2], "r²SCAN+rVV10": [-4.7, -1.6, 0.6], "optB88-vdW": [-4.4, -1.3, 0.8], "RPBE": [-4.5, -1.4, 0.8], "range": [0.9, 0.7, 0.6], "range_without_RPBE": [0.9, 0.7, 0.6]}}, "from_the_gas": {"about": "Of an ideal gas that is trapped at every collision, and then either leaves or takes this step, on 15 sites a nm². It assumes a free way to where the path begins, which may be a ready hole in the layer, so the real chance may be orders of magnitude lower.", "collisions_per_site_and_s_at_10_Pa": [5200.0, 4700.0, 4400.0], "log10_chance_per_collision_if_the_way_in_is_free": {"rev-vdW-DF2": [0.0, 0.0, 0.0], "r²SCAN+rVV10": [0.0, 0.0, 0.0], "optB88-vdW": [0.0, 0.0, 0.0], "RPBE": [-24.9, -22.0, -19.9], "range": [24.9, 22.0, 19.9], "range_without_RPBE": [0.0, 0.0, 0.0]}}}, "in_rev-vdW-DF2": {"apart": {"Cu(P(CH3)3)(acac)*": "Cu to 3 Al; O to 1 Al; C to 1 Al; O to 2 Al"}, "along_the_path": {"before": {"eV_against_the_top_on_the_structures_mesh": -1.78, "parting_C11–H14_Å": 1.1, "bonded": "Cu to 3 Al; O to 1 Al; C to 1 Al; O to 2 Al"}, "top": {"eV_against_the_top_on_the_structures_mesh": 0.0, "parting_C11–H14_Å": 1.69, "bonded": "Cu to 3 Al; O to 1 Al; C to 2 Al; C to 1 Al; H to 2 Al; O to 2 Al"}, "after": {"eV_against_the_top_on_the_structures_mesh": -1.08, "parting_C11–H14_Å": 3.11, "bonded": "Cu to 3 Al; O to 1 Al; C to 2 Al; C to 1 Al; H to 2 Al; O to 2 Al"}}, "at_the_top": {"bonds_to_the_slab_Å": {"Cu1–Al(s)": [2.44, 2.45, 2.77], "O7–Al(s)": [1.84], "C10–Al(s)": [2.11, 2.45], "C11–Al(s)": [2.26], "H14–Al(s)": [1.91, 1.91], "O15–Al(s)": [1.83, 1.85]}, "own_bonds_Å": {"C2–C6": 1.49, "C6–O7": 1.37, "C6–C8": 1.35, "C8–C10": 1.47, "C10–C11": 1.53, "C10–O15": 1.53, "Cu1–P20": 2.26, "C16–P20": 1.83, "P20–C21": 1.83, "P20–C25": 1.84}, "bader_charge_e": -3.66, "bader_charges_e": {"Cu1": -0.58, "C2": 0.03, "C6": 0.51, "O7": -1.32, "C8": -0.04, "C10": -0.21, "C11": -0.35, "O15": -1.42, "C16": -0.53, "P20": 1.54, "C21": -0.55, "C25": -0.53}, "work_function_eV": {"the_layer_alone": 4.11, "with_it": 3.52}, "wavenumbers_cm-1": "1153i 59 66 70 89 99 109 122 130 154 163 167 184 196 217 221 234 244 248 256 263 264 268 297 330 358 417 461 536 547 585 604 651 675 708 720 721 757 773 822 826 830 876 894 930 934 938 983 998 1023 1085 1105 1161 1170 1267 1268 1289 1290 1355 1378 1390 1396 1402 1406 1409 1413 1421 1433 1602 2916 2928 2941 2945 2951 2973 3010 3015 3018 3027 3028 3029 3048 3049 3072", "to_the_nearest_spectators_Å": ["H12–H(l) 2.09", "H17–H(l) 2.12", "H9–H(l) 2.28"], "structure_Å": "Cu1 0.00 0.00 1.39; C2 -1.87 -1.57 3.85; H3 -2.01 -0.51 3.58; H4 -2.66 -1.85 4.55; H5 -0.90 -1.65 4.37; C6 -1.89 -2.42 2.62; O7 -1.01 -2.02 1.66; C8 -2.76 -3.45 2.49; H9 -3.44 -3.64 3.32; C10 -2.94 -4.33 1.31; C11 -3.17 -5.80 1.65; H12 -2.62 -6.14 2.53; H13 -4.24 -6.05 1.73; H14 -3.03 -7.22 0.73; O15 -1.65 -4.35 0.50; C16 1.92 -0.77 4.24; H17 2.67 -1.24 3.59; H18 2.42 -0.35 5.13; H19 1.21 -1.55 4.55; P20 1.07 0.56 3.30; C21 2.45 1.72 2.99; H22 2.98 1.96 3.93; H23 3.15 1.24 2.29; H24 2.07 2.64 2.53; C25 0.10 1.40 4.61; H26 -0.47 2.23 4.18; H27 -0.61 0.69 5.06; H28 0.76 1.78 5.40; Al(s) 0.63 2.12 -0.28; Al(s) -1.43 0.16 -0.59; Al(s) 1.35 -0.85 -0.45; Al(s) -0.99 -2.73 -0.04; Al(s) -2.12 -5.93 -0.34; Al(s) -4.23 -3.64 -0.20; Al(s) -4.06 -8.04 -0.65; H(l) -0.67 -6.18 3.29; H(l) 3.79 -2.51 2.31; H(l) -5.39 -2.63 3.91"}}, "doubts": ["Some of these results are doubtful; see the notes after them."], "notes_on_the_results": {"doubts": ["Cu(P(CH3)3)(acac)*, with the layer, moves an atom of the slab by about 1.08 Å, so it doesn't simply lie on the face as that was cut.", "In rev-vdW-DF2 3 of 5 starts of Cu(P(CH3)3)(acac)* didn't stay as they were. The lowest of those became Cu(P(CH3)3)* + acac*, 0.13 eV below the given state, which may be short-lived.", "On PET-MAD 16 of 112 starts of Cu(P(CH3)3)(acac)* broke up, so it may split where it reaches the slab, as most of those starts put it in a ready hole in the layer. Its state is only the lowest that stayed whole.", "The top, with the layer, moves an atom of the slab by about 0.86 Å, so it doesn't simply lie on the face as that was cut."]}, "run_times": ["a search for a fragment's layers with the learned potential PET-MAD (266 atoms): 10,090 s on 16 vCPUs (AMD EPYC).", "anneals by molecular dynamics, and relaxations with a learned potential, and not DFT (175 atoms): 129 s on one shared H100.", "relaxations with a learned potential, and not DFT (175 atoms): 1 s on one shared H100.", "rev-vdW-DF2 relaxation of a slab in our DFT code, 5 runs (175 atoms): 218 to 576 s each on 16 vCPUs (AMD EPYC, Intel Xeon).", "rev-vdW-DF2 single point on a slab in our DFT code, with a search for lower electronic states, 3 runs (175 atoms): 139 to 397 s each on 16 vCPUs (AMD EPYC, Intel Xeon).", "a search for a fragment's poses with the learned potential PET-MAD (138 atoms): 2,880 s on 16 vCPUs (AMD EPYC).", "a search for a step's saddles with the learned potential PET-MAD, 4 runs (138 to 203 atoms): 1,435 to 7,472 s each on 16 vCPUs (AMD EPYC, Intel Xeon).", "a search for a fragment's poses among spectators with the learned potential PET-MAD (203 atoms): 4,066 s on 16 vCPUs (AMD EPYC).", "rev-vdW-DF2 search for a saddle and its ends in our DFT code, with the learned potential PET-MAD choosing the steps, 6 runs (203 atoms): 983 to 8,527 s each on 16 vCPUs (AMD EPYC, Intel Xeon).", "r²SCAN+rVV10 single point on a slab in our DFT code, with a search for lower electronic states (175 atoms): 445 s on 16 vCPUs (Intel Xeon).", "optB88-vdW single point on a slab in our DFT code, with a search for lower electronic states (175 atoms): 298 s on 16 vCPUs (Intel Xeon).", "RPBE single point on a slab in our DFT code, with a search for lower electronic states (175 atoms): 333 s on 16 vCPUs (Intel Xeon).", "rev-vdW-DF2 single point on a slab in our DFT code, with a search for lower electronic states (203 atoms): 276 s on 32 vCPUs (Intel Xeon).", "r²SCAN+rVV10 single point on a slab in our DFT code, with a search for lower electronic states (203 atoms): 241 s on 32 vCPUs (Intel Xeon).", "optB88-vdW single point on a slab in our DFT code, with a search for lower electronic states (203 atoms): 55 s on 32 vCPUs (AMD EPYC).", "RPBE single point on a slab in our DFT code, with a search for lower electronic states (203 atoms): 73 s on 32 vCPUs (Intel Xeon).", "rev-vdW-DF2 force constants of an adsorbate by finite differences in our DFT code, 5 runs (203 atoms): 809 to 2,256 s each on 16 vCPUs (AMD EPYC, Intel Xeon)."]}